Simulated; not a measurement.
{"formula": "SnWO4", "space_group": "P2_1/c", "property": "Seebeck coefficient against doping and temperature", "of": {"carriers": "electrons"}, "method": {"name": "Boltzmann equation at a constant relaxation time, on HSE06's bands with spin–orbit coupling, as our own script fitted them to its levels and r²SCAN's", "program": "The DFT code and BoltzTraP2 26.3.1", "known_error": "In our only tests with gaps over 1 eV in r²SCAN, on three oxides and TiCoSb, whose gaps reach 2.2 eV, it fell short of all 14 measured coefficients, typically by a third. Our checks add no k-points between the lines that a note describes, so a value can occasionally be off by several times what they show, above all where many bands cross near an edge, as in a supercell."}, "notes": ["Each mass is that of one parabolic band with as many electrons and the same conductivity or Seebeck coefficient.", "The values without an axis are for grains of all orientations side by side. In so low a symmetry the axes are the conductivity's principal ones, which are found anew at each doping and temperature.", "While one sign of carrier conducts, the coefficient depends on how the relaxation time changes with energy, and not on its length. The second set of values has scattering in proportion to the density of states, which in doped crystals missed measurements by more, nearly always falling short, and sometimes had the wrong sign.", "Doping only moves the Fermi level in the static crystal's bands, which is crude at 10²¹ per cm³. Phonon drag and polarons are left out, and whether the crystal can be so doped or so heated isn't calculated.", "The remaining notes are on the crystal's structure and ground state.", "The gap in r²SCAN is typically 20 to 30% too narrow, by our tests."], "caution": "Some of these results are doubtful; see the notes after them.", "structure": {"cell": {"a": 5.467, "b": 4.932, "c": 13.456, "beta": 104.78}, "sites": [["Sn", "4e", 0.1793, 0.2396, 0.1568], ["W", "4e", 0.3775, 0.2427, 0.9253], ["O", "4e", 0.0769, 0.1072, 0.371], ["O", "4e", 0.2753, 0.5471, 0.4927], ["O", "4e", 0.4032, 0.0558, 0.5701], ["O", "4e", 0.4225, 0.0958, 0.8082]], "relaxed_in": "r²SCAN", "starting_structure": "a guess, made by putting other elements into another crystal's structure, and relaxing or resizing it with learned potentials"}, "values": {"net_doping_per_cm3": [1e+18, 1e+19, 1e+20, 1e+21], "seebeck_coefficient_microvolt_per_K": {"300 K": [-668, -469, -273, -88], "600 K": [-739, -540, -343, -151], "900 K": [-781, -583, -385, -191]}, "seebeck_coefficient_with_scattering_by_density_of_states_microvolt_per_K": {"300 K": [-615, -417, -226, -73], "600 K": [-704, -506, -309, -122], "900 K": [-750, -551, -353, -160]}, "seebeck_coefficient_by_axis_microvolt_per_K": {"best conducting": {"300 K": [-655, -457, -260, -61], "600 K": [-773, -575, -377, -185], "900 K": [-808, -610, -412, -214]}, "second": {"300 K": [-692, -494, -299, -123], "600 K": [-707, -508, -310, -109], "900 K": [-744, -545, -347, -149]}, "third": {"300 K": [-652, -454, -257, -64], "600 K": [-722, -523, -326, -136], "900 K": [-775, -577, -379, -190]}}, "conductivity_over_relaxation_time_1e18_per_ohm_m_s": {"300 K": [0.0093, 0.092, 0.89, 6.7], "600 K": [0.0063, 0.062, 0.61, 5.2], "900 K": [0.0047, 0.047, 0.47, 4.2]}, "conductivity_over_relaxation_time_by_axis_1e18_per_ohm_m_s": {"best conducting": {"300 K": [0.014, 0.14, 1.3, 8.7], "600 K": [0.0084, 0.084, 0.83, 8.0], "900 K": [0.0074, 0.074, 0.74, 7.1]}, "second": {"300 K": [0.0097, 0.097, 0.95, 8.6], "600 K": [0.0077, 0.077, 0.75, 5.6], "900 K": [0.0049, 0.049, 0.48, 3.9]}, "third": {"300 K": [0.0045, 0.045, 0.43, 2.8], "600 K": [0.0027, 0.027, 0.26, 2.0], "900 K": [0.0019, 0.019, 0.19, 1.6]}}, "fermi_level_above_the_conduction_band_bottom_eV": {"300 K": [-0.14, -0.08, -0.02, 0.06], "600 K": [-0.34, -0.22, -0.1, 0.04], "900 K": [-0.56, -0.38, -0.2, -0.01]}, "conductivity_mass_in_electron_masses": {"300 K": [3.0, 3.0, 3.2, 4.2], "600 K": [4.5, 4.5, 4.6, 5.4], "900 K": [5.9, 5.9, 6.0, 6.7]}, "seebeck_mass_in_electron_masses": {"300 K": [3.9, 3.8, 3.8, 3.1], "600 K": [3.3, 3.3, 3.3, 3.1], "900 K": [3.1, 3.1, 3.1, 3.0]}, "highest_power_factor_over_relaxation_time_1e10_W_per_m_K2_s": {"300 K": 8.3, "600 K": 12, "900 K": 15}, "doping_at_that_power_factor_per_cm3": {"300 K": 3e+20, "600 K": 7e+20, "900 K": 1e+21}, "seebeck_coefficient_at_that_power_factor_microvolt_per_K": {"300 K": -178, "600 K": -185, "900 K": -191}, "gap_of_these_bands_eV": 3.1}, "ground_state": {"method": "r²SCAN", "program": "dft", "energy_above_hull_meV_per_atom": 26, "magnetic_order": "none"}, "notes_on_the_results": {"notes": ["The bands are r²SCAN's, corrected by a fit to HSE06's own levels at 36 k-points. Near the edges the fit misses a point that is left out of it by about 2 meV, on average.", "The bands have a gap of 3.10 eV, against a gap of 2.42 eV in r²SCAN with spin–orbit coupling.", "The sums count the calculated bands' states within 1.2 eV of the band edges, with BoltzTraP2's limit on the Fermi function's argument (fd._FD_XMAX) set to 60. For the second set, our script finds the mean squared velocity at each energy in bins of 0.005 meV, on up to eight randomly shifted k-meshes.", "BoltzTraP2 interpolated the bands from 2,245 k-points that symmetry leaves distinct, and misses further points near the edges by about 1 meV. The crystal's lattice planes lie up to 13.0 Å apart, so each k-point near a band edge was put on a line of 16 across the zone, at right angles to those planes. As a check, the sums were repeated with lines of half as many, and with a Fourier series that is smoother from one line to the next, each time with other random shifts. That changes the given tables of Seebeck coefficients and conductivities by 4% or less, with a coefficient's size taken as at least 86 μV/K and at most 500.", "The highest power factor is sought among the dopings of 10¹⁷ to 10²¹ per cm³ that give the coefficient the carriers' own sign, and leave the Fermi level within 0.5 eV of the gap. At 900 K it is still rising at one of those limits.", "The remaining notes are on the crystal's structure and ground state.", "Another structure of this formula, a measured one (COD 9007595) in space group Pnna, lies 24 meV per atom below the crystal."]}, "run_times": {"this_property": ["r²SCAN+SOC single point with band energies, 8 runs (24 atoms, 32 k-points): from 16 s (bands at 6 k-points) to 44 s (bands at 49 k-points) on 16 vCPUs, summing to 4.3 min.", "Gaussian-process model of a hybrid's correction to the bands, 3 runs: 2 to 3 s each on 4 vCPUs (Intel Xeon), summing to 7 s.", "HSE06+SOC single point with band energies, 4 runs (24 atoms, 12 k-points, light settings): from 62 s (bands at 9 k-points) to 82 s (bands at 6 k-points) on 32 vCPUs (AMD EPYC), summing to 5.0 min.", "r²SCAN+SOC single point with band energies, 28 runs (24 atoms, 32 k-points): from 50 s (bands at 71 k-points) to 7.4 min (bands at 72 k-points) on 16 vCPUs (Intel Xeon), summing to 57 min.", "BoltzTraP2, band interpolation and Boltzmann transport, 3 runs (24 atoms, 13 bands): from 28 s (1,129 irreducible k-points) to 63 s (2,245 irreducible k-points) on 4 vCPUs (Intel Xeon), summing to 2.4 min.", "Together these used 19 vCPU-hours."]}}